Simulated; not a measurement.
{"formula": "RbCdInF6", "space_group": "Imma", "property": "effective masses", "method": {"name": "r²SCAN without spin–orbit coupling or phonons, as the bare bands' conductivity masses, averaged over each edge's carriers at 300 K", "program": "The DFT code and BoltzTraP2 26.3.1", "known_error": "In our tests against HSE06 with spin–orbit coupling, r²SCAN's mean masses were 8% off for the electrons of 12 semiconductors and 13% off for the holes of nine, which were mostly too light."}, "notes": ["A carrier's mass is the harmonic mean over directions.", "The distance to the next band is the least at one k-point, among the states within 0.1 eV of the edge.", "The remaining notes are on the crystal's structure and ground state.", "The gap of a halide in r²SCAN is typically 25 to 35% too narrow, by our tests."], "structure": {"cell": {"a": 7.651, "b": 7.99, "c": 11.294}, "sites": [["Rb", "4e", 0, 0.25, 0.5858], ["Cd", "4c", 0.25, 0.25, 0.25], ["In", "4a", 0, 0, 0], ["F", "4e", 0, 0.25, 0.3398], ["F", "4e", 0, 0.25, 0.9449], ["F", "16j", 0.1965, 0.0418, 0.1212]], "relaxed_in": "r²SCAN", "starting_structure": "a calculated one from the Alexandria database"}, "values": {"electron_mass_mₑ": 0.55, "electron_density_of_states_mass_mₑ": 0.55, "effective_density_of_conduction_states_at_300_K_per_cm3": 1e+19, "conduction_bottom_at": "Γ", "distance_to_the_next_conduction_band_eV": 3.38, "hole_mass_mₑ": 2.1, "hole_masses_by_direction_mₑ": {"along a": 1.0, "along c": 3.8, "along b": 5.8}, "hole_density_of_states_mass_mₑ": 2.5, "effective_density_of_valence_states_at_300_K_per_cm3": 9.9e+19, "valence_top_at": "Γ", "distance_to_the_next_valence_band_eV": 0.51}, "ground_state": {"method": "r²SCAN", "program": "dft", "energy_above_hull_meV_per_atom": 56, "magnetic_order": "none"}, "run_times": {"this_property": ["r²SCAN single point with band energies, 5 runs (18 atoms, 3×3×3 k-mesh): from 8 s (bands at 159 k-points) to 30 s (bands at 320 k-points) on 16 vCPUs, summing to 83 s.", "BoltzTraP2, band interpolation and Boltzmann transport (18 atoms, 3 bands, 261 irreducible k-points): 4 s on 4 vCPUs (AMD EPYC).", "Together these used 22 vCPU-minutes."]}}